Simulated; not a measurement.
{"formula": "C10H18BaN2O18", "space_group": "C2/m", "property": "electric field gradients and quadrupole couplings", "method": {"name": "r²SCAN+rVV10", "program": "dft", "known_error": "In our tests on 74 crystals, 83 quadrupole couplings of various elements lay typically 10% from the measured ones, and within 25% four times in five, though small ones can be far off."}, "notes": ["The gradients are for atoms at rest. Vzz is the tensor's principal value of largest size. A coupling is the size of eQVzz/h, for the isotope's tabulated quadrupole moment Q (Stone, IAEA, INDC(NDS)-0833, 2021). A site's number counts its element's sites in the structure's order.", "Our tests had no ²H, and no ¹⁴N in a molecule. Where water or a CH₃, NH₃ or NH₄ group turns, a measured coupling is an average, and can be far smaller.", "The remaining notes are on the crystal's structure and ground state.", "In a crystal of molecules, the gap in r²SCAN+rVV10 was typically 35 to 45% narrower than by G₀W₀ in our tests."], "caution": "Some of these results are doubtful; see the notes after them.", "structure": {"cell": {"a": 12.394, "b": 13.005, "c": 5.595, "beta": 103.72}, "sites": [["Ba", "2a", 0, 0, 0], ["C", "4i", 0.4502, 0, 0.3916], ["C", "8j", 0.1233, 0.2072, 0.3995], ["C", "8j", 0.1293, 0.257, 0.1518], ["O", "4i", 0.2227, 0, 0.9994], ["O", "8j", 0.1086, 0.1151, 0.4178], ["O", "8j", 0.1164, 0.195, 0.9738], ["O", "8j", 0.1361, 0.2737, 0.5792], ["O", "8j", 0.1457, 0.3513, 0.1471], ["N", "4i", 0.3471, 0, 0.4821], ["H", "4i", 0.2804, 0, 0.3305], ["H", "8j", 0.0508, 0.432, 0.7228], ["H", "8j", 0.129, 0.2387, 0.7443], ["H", "8j", 0.1564, 0.4354, 0.4116], ["H", "8j", 0.2412, 0.44, 0.0515]], "relaxed_in": "r²SCAN+rVV10", "starting_structure": "a measured one from the Crystallography Open Database"}, "values": {"sites": {"Ba": {"Vzz_1e21_V_per_m2": 11.1, "asymmetry": 1.0, "isotope": "137Ba", "quadrupole_coupling_size_MHz": 63.2, "highest_NQR_line_MHz": 36.5}, "C1": {"Vzz_1e21_V_per_m2": 3.53, "asymmetry": 0.36}, "C2": {"Vzz_1e21_V_per_m2": 3.75, "asymmetry": 0.7}, "C3": {"Vzz_1e21_V_per_m2": 3.58, "asymmetry": 0.19}, "O1": {"Vzz_1e21_V_per_m2": -13.1, "asymmetry": 0.86, "isotope": "17O", "quadrupole_coupling_size_MHz": 8.12, "highest_NQR_line_MHz": 2.2}, "O2": {"Vzz_1e21_V_per_m2": -14.8, "asymmetry": 0.01, "isotope": "17O", "quadrupole_coupling_size_MHz": 9.17, "highest_NQR_line_MHz": 2.75}, "O3": {"Vzz_1e21_V_per_m2": -11.0, "asymmetry": 0.76, "isotope": "17O", "quadrupole_coupling_size_MHz": 6.81, "highest_NQR_line_MHz": 1.87}, "O4": {"Vzz_1e21_V_per_m2": 11.5, "asymmetry": 0.12, "isotope": "17O", "quadrupole_coupling_size_MHz": 7.14, "highest_NQR_line_MHz": 2.13}, "O5": {"Vzz_1e21_V_per_m2": -13.5, "asymmetry": 0.37, "isotope": "17O", "quadrupole_coupling_size_MHz": 8.36, "highest_NQR_line_MHz": 2.44}, "N": {"Vzz_1e21_V_per_m2": 2.75, "asymmetry": 0.0, "Vzz_axis": "towards a neighbouring C", "isotope": "14N", "quadrupole_coupling_size_MHz": 1.36, "highest_NQR_line_MHz": 1.02}, "H1": {"Vzz_1e21_V_per_m2": 2.63, "asymmetry": 0.0, "isotope": "2H", "quadrupole_coupling_size_MHz": 0.182, "highest_NQR_line_MHz": 0.137}, "H2": {"Vzz_1e21_V_per_m2": 2.65, "asymmetry": 0.08, "isotope": "2H", "quadrupole_coupling_size_MHz": 0.183, "highest_NQR_line_MHz": 0.141}, "H3": {"Vzz_1e21_V_per_m2": 1.41, "asymmetry": 0.17, "isotope": "2H", "quadrupole_coupling_size_MHz": 0.097, "highest_NQR_line_MHz": 0.077}, "H4": {"Vzz_1e21_V_per_m2": 2.56, "asymmetry": 0.05, "isotope": "2H", "quadrupole_coupling_size_MHz": 0.177, "highest_NQR_line_MHz": 0.135}, "H5": {"Vzz_1e21_V_per_m2": 3.67, "asymmetry": 0.11, "isotope": "2H", "quadrupole_coupling_size_MHz": 0.254, "highest_NQR_line_MHz": 0.197}}}, "ground_state": {"method": "r²SCAN+rVV10", "program": "dft", "energy_above_hull_meV_per_atom": 79, "magnetic_order": "none"}, "notes_on_the_results": {"notes": ["By Löwdin's projections, N's p orbital along the axis of Vzz holds 1.26 electrons, and the two across it 1.42 each on average. These counts move charge from anions to cations, so they compare only between sites with like neighbours, and to about 0.03 electron. In our tests an imbalance of under 0.2 electron followed the gradient poorly.", "Where the asymmetry is near 1, Vzz's sign and axis say little."]}, "run_times": {"this_property": ["r²SCAN+rVV10 single point with electric field gradients (49 atoms, 90 k-points): 15 s on 16 vCPUs (AMD EPYC).", "r²SCAN+rVV10 single point (49 atoms, 90 k-points): 25 s on 16 vCPUs (AMD EPYC).", "Together these used 11 vCPU-minutes."]}}